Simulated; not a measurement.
{"formula": "K2Sm2IrO7", "space_group": "R-3c", "property": "orbital make-up of the electronic states", "method": {"name": "r²SCAN, with Löwdin's projections of the states", "program": "our DFT code", "known_error": "In our tests on 61 crystals, our DFT code and VASP agreed within 0.05 eV on a centre and 1 point on a share nine times in ten, but another choice of orbitals often changes a share by 10 to 60% of itself, and typically moves a centre by 0.1 eV, or by 0.3 for an early metal's d and 0.7 for a metal's p."}, "notes": ["Our DFT code projects the states on free atoms' orbitals, made orthogonal by Löwdin's method, and our own script averages over energy, so counts and shares are approximate.", "A shell's centre is the mean energy of the middle 80% of its filled states, over all its element's atoms, and its marks are the means around their 10% and 90% points. Its count includes its share of the bonds, so a formally empty shell has one too.", "What a shell has below the lowest energy that is counted, as in the 2s bands of N, O and F, is left out, so its count can be short.", "Energies are from the valence-band top, and states are counted down to −12 eV, or −17 for K 3p. A shell may have gaps between its marks, so its centre is a mean and needn't be a level. Weight in a distant band can pull a mark far out, and the centre too.", "The shares of the highest filled and the lowest empty state are means over any states that are degenerate with them. Those within 0.3 eV can differ, since a flatter band nearby can outweigh that state.", "The rest of the states lies in shells that aren't named, such as most elements' outer s, or in no orbital, as between the atoms. Most metals' empty p shells aren't projected on, so their neighbours' counts and shares take in part of that weight.", "The d shell of Sm is wide enough to take in part of the neighbours' states, so its weight in the filled states can be too high.", "These states are calculated without spin–orbit coupling, which would split Ir 5d.", "The remaining notes are on the crystal's structure and ground state.", "Sm is calculated as trivalent, with its 4f electrons held in the core, so their moment and levels are left out. Its PAW file is pslibrary's, regenerated with an added f projector that was set by agreement with VASP.", "Sm's empty 4f level may really lie below the conduction band, and narrow the gap.", "The ground state's values with spin–orbit coupling are our DFT code's without it, plus the changes that VASP finds in r²SCAN, since our DFT code can't add it with our PAW files that hold 4f electrons in the core.", "The magnetic orders were compared without spin–orbit coupling, which is strong on Ir, and can change which is lowest.", "r²SCAN can choose the wrong magnetic order, or give one to a crystal that really has none."], "caution": "The crystal's structure or ground state is in some doubt; see the notes after the results.", "structure": {"cell": {"a": 5.635, "c": 37.738}, "sites": [["K", "12c", 0, 0, 0.0869], ["Sm", "12c", 0, 0, 0.191], ["Ir", "6b", 0, 0, 0], ["O", "6a", 0, 0, 0.25], ["O", "36f", 0.0121, 0.4226, 0.1938]], "relaxed_in": "r²SCAN", "starting_structure": "a calculated one from the Materials Project"}, "values": {"filled_shells": {"K 3p": {"electrons_per_atom": 5.9, "centre_eV": -12.05, "lower_mark_eV": -12.4, "upper_mark_eV": -11.8}, "Sm 5d": {"electrons_per_atom": 1.2, "centre_eV": -2.37, "lower_mark_eV": -5.3, "upper_mark_eV": -0.6}, "Ir 5d": {"electrons_per_atom": 6.0, "centre_eV": -4.93, "lower_mark_eV": -6.3, "upper_mark_eV": -0.3}, "O 2p": {"electrons_per_atom": 4.9, "centre_eV": -2.21, "lower_mark_eV": -5.4, "upper_mark_eV": -0.5}}, "shares_within_0.3_eV_of_the_valence_band_top_percent": {"O 2p": 66, "Ir 5d": 28, "Sm 5d": 3, "the rest": 3}, "shares_within_0.3_eV_of_the_conduction_band_bottom_percent": {"Ir 5d": 49, "O 2p": 43, "Sm 5d": 4, "the rest": 3}, "shares_of_the_highest_filled_state_percent": {"O 2p": 71, "Ir 5d": 25, "Sm 5d": 2, "the rest": 2}, "shares_of_the_lowest_empty_state_percent": {"Ir 5d": 51, "O 2p": 40, "Sm 5d": 6, "the rest": 4}}, "ground_state": {"method": "r²SCAN", "program": "our DFT code", "energy_above_hull_meV_per_atom": 0, "magnetic_order_without_4f_moments": "antiferromagnetic"}, "notes_on_the_results": {"notes": ["The highest energy at which K 3p holds most of the states is −11.74 eV, and the next band begins 5.25 eV above that.", "The remaining notes are on the crystal's structure and ground state.", "Without a U, the gap in r²SCAN of a compound with moments on an open d shell can be several times too narrow."]}, "run_times": {"this_property": ["Our DFT code, r²SCAN single point with density of states (48 atoms, 45 k-points, 300-point k-mesh for the density of states, spin-polarised): 20 min on 16 vCPUs (AMD EPYC)."]}}